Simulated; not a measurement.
{"formula": "PdSiSe3", "space_group": "C2/m", "property": "Seebeck coefficient against doping and temperature", "of": {"carriers": "holes"}, "method": {"name": "Boltzmann equation at a constant relaxation time, on HSE06's bands with spin–orbit coupling, as our own script fitted them to its levels and r²SCAN's", "program": "The DFT code and BoltzTraP2 26.3.1", "known_error": "In our only tests with gaps over 1 eV in r²SCAN, on three oxides and TiCoSb, whose gaps reach 2.2 eV, it fell short of all 14 measured coefficients, typically by a third."}, "notes": ["BoltzTraP2 interpolated the bands from 389 k-points that symmetry leaves distinct, and misses further points near the edges by about 4 meV.", "Each mass is that of one parabolic band with as many holes and the same conductivity or Seebeck coefficient.", "The values without an axis are for grains of all orientations side by side. In so low a symmetry the axes are the conductivity's principal ones, which are found anew at each doping and temperature.", "While one sign of carrier conducts, the coefficient depends on how the relaxation time changes with energy, and not on its length. The second set of values has scattering in proportion to the density of states, which in doped crystals missed measurements by more, nearly always falling short, and sometimes had the wrong sign.", "Doping only moves the Fermi level in the static crystal's bands, which is crude at 10²¹ per cm³. Phonon drag and polarons are left out, and whether the crystal can be so doped or so heated isn't calculated.", "The remaining notes are on the crystal's structure and ground state.", "The gap in r²SCAN+rVV10 is typically 20 to 30% too narrow, by our tests."], "caution": "Some of these results are doubtful; see the notes after them.", "structure": {"cell": {"a": 14.611, "b": 3.579, "c": 9.483, "beta": 105.62}, "sites": [["Pd", "4i", 0.1099, 0, 0.4717], ["Si", "4i", 0.4145, 0, 0.1965], ["Se", "4i", 0.1286, 0, 0.9604], ["Se", "4i", 0.321, 0, 0.3548], ["Se", "4i", 0.4242, 0, 0.7116]], "relaxed_in": "r²SCAN+rVV10", "starting_structure": "a calculated one from the Alexandria database"}, "values": {"net_doping_per_cm3": [1e+18, 1e+19, 1e+20, 1e+21], "seebeck_coefficient_microvolt_per_K": {"300 K": [578, 383, 210, 102], "600 K": [721, 523, 330, 159], "900 K": [781, 583, 386, 198]}, "seebeck_coefficient_with_scattering_by_density_of_states_microvolt_per_K": {"300 K": [485, 288, 106, 30], "600 K": [610, 412, 221, 84], "900 K": [689, 491, 297, 131]}, "seebeck_coefficient_by_axis_microvolt_per_K": {"best conducting": {"300 K": [548, 352, 173, 81], "600 K": [685, 488, 296, 135], "900 K": [749, 551, 355, 230]}, "second": {"300 K": [614, 420, 247, 126], "600 K": [768, 570, 374, 188], "900 K": [819, 621, 424, 171]}, "third": {"300 K": [636, 440, 266, 104], "600 K": [730, 532, 336, 155], "900 K": [776, 578, 381, 188]}}, "conductivity_over_relaxation_time_1e18_per_ohm_m_s": {"300 K": [0.021, 0.21, 1.9, 14], "600 K": [0.015, 0.15, 1.4, 12], "900 K": [0.012, 0.12, 1.2, 11]}, "conductivity_over_relaxation_time_by_axis_1e18_per_ohm_m_s": {"best conducting": {"300 K": [0.038, 0.38, 3.2, 16], "600 K": [0.02, 0.2, 1.9, 13], "900 K": [0.014, 0.14, 1.3, 12]}, "second": {"300 K": [0.014, 0.14, 1.4, 13], "600 K": [0.013, 0.13, 1.3, 13], "900 K": [0.012, 0.12, 1.2, 11]}, "third": {"300 K": [0.012, 0.12, 1.2, 11], "600 K": [0.012, 0.12, 1.1, 10], "900 K": [0.0095, 0.095, 0.94, 8.5]}}, "undoped_seebeck_coefficient_microvolt_per_K": {"900 K": -663}, "undoped_seebeck_coefficient_with_scattering_by_density_of_states_microvolt_per_K": {"900 K": -954}, "undoped_seebeck_coefficient_by_axis_microvolt_per_K": {"best conducting": {"900 K": -830}, "second": {"900 K": -719}, "third": {"900 K": 221}}, "undoped_conductivity_over_relaxation_time_1e18_per_ohm_m_s": {"900 K": 0.00014}, "undoped_conductivity_over_relaxation_time_by_axis_1e18_per_ohm_m_s": {"best conducting": {"900 K": 0.00021}, "second": {"900 K": 0.00016}, "third": {"900 K": 5e-05}}, "undoped_carriers_of_each_sign_per_cm3": {"900 K": 2400000000000000.0}, "fermi_level_below_the_valence_band_top_eV": {"300 K": [-0.11, -0.04, 0.02, 0.12], "600 K": [-0.29, -0.17, -0.05, 0.09], "900 K": [-0.51, -0.33, -0.15, 0.05]}, "conductivity_mass_in_electron_masses": {"300 K": [1.3, 1.3, 1.5, 2.1], "600 K": [1.9, 1.9, 2.0, 2.4], "900 K": [2.4, 2.4, 2.4, 2.7]}, "seebeck_mass_in_electron_masses": {"300 K": [1.9, 2.0, 2.2, 3.7], "600 K": [2.9, 2.9, 3.0, 3.3], "900 K": [3.1, 3.1, 3.1, 3.2]}, "highest_power_factor_over_relaxation_time_1e10_W_per_m_K2_s": {"300 K": 14, "600 K": 30, "900 K": 42}, "doping_at_that_power_factor_per_cm3": {"300 K": 8e+20, "600 K": 1e+21, "900 K": 1e+21}, "seebeck_coefficient_at_that_power_factor_microvolt_per_K": {"300 K": 112, "600 K": 159, "900 K": 198}, "gap_of_these_bands_eV": 1.82}, "ground_state": {"method": "r²SCAN+rVV10", "program": "dft", "energy_above_hull_meV_per_atom": 0, "magnetic_order": "none"}, "notes_on_the_results": {"notes": ["The bands are r²SCAN's, corrected by a fit to HSE06's own levels at 63 k-points. Near the edges the fit misses a point that is left out of it by about 29 meV, on average.", "The bands have a gap of 1.82 eV, against a gap of 1.15 eV in r²SCAN with spin–orbit coupling.", "Within 0.3 eV of their top, the valence bands have maxima at the zone-boundary point k = (0, 0, 0.5) (one valley), at the zone-boundary point k = (1, 0, 0) (one valley, 0.08 eV lower), at a point near k = (0.24, 0, 0.21) (2 valleys, 0.15 eV lower), at the zone-boundary point k = (1, 0, 0) (one valley, 0.22 eV lower) and further off at other points. Here k is in the reciprocal axes of the conventional cell. Near the valence band's top the fit misses one of HSE06's own levels by 61 meV, so a valley there may be only the fit's, and the holes' masses and coefficients may be well off. Valleys with a barrier of under 15 meV between them count as one.", "The undoped values hang on the gap, and the coefficient above all on the assumption that electrons and holes have the same relaxation time. At 900 K they hold only for a perfect crystal, since a real one's defects can outnumber so few carriers. At 900 K the coefficient can be tens of μV/K off, since the sums count no state over 18 kT from the Fermi level. At 300 and 600 K the gap is too wide for the sums to give them.", "The highest power factor is sought among the dopings of 10¹⁷ to 10²¹ per cm³ that give the coefficient the carriers' own sign, and leave the Fermi level within 0.5 eV of the gap. At 600 and 900 K it is still rising at one of those limits.", "The remaining notes are on the crystal's structure and ground state.", "The crystal's relaxation moved far from the starting structure."]}, "run_times": {"this_property": ["r²SCAN single point, 2 runs (10 atoms): 13 s (60 k-points) and 28 s (180 k-points) on 4 vCPUs (AMD EPYC).", "r²SCAN single point with band energies (10 atoms, 60 k-points, bands at 89 k-points): 10 s on 16 vCPUs (AMD EPYC).", "r²SCAN single point with band energies, 3 runs (10 atoms, 60 k-points): from 11 s (bands at 15 k-points) to 17 s (bands at 41 k-points) on 4 vCPUs (AMD EPYC), summing to 44 s.", "r²SCAN+SOC single point with band energies, 9 runs (10 atoms, 60 k-points): from 29 s (bands at 9 k-points) to 46 s (bands at 65 k-points) on 16 vCPUs (Intel Xeon), summing to 5.7 min.", "Gaussian-process model of a hybrid's correction to the bands, 5 runs: 2 to 3 s each on 4 vCPUs (AMD EPYC), summing to 11 s.", "HSE06+SOC single point with band energies, 5 runs (10 atoms, 25 k-points, light settings): from 60 s (bands at 9 k-points) to 4.3 min (bands at 12 k-points) on 16 vCPUs, summing to 14 min.", "BoltzTraP2, band interpolation and Boltzmann transport (10 atoms, 10 bands, 389 irreducible k-points): 6 s on 4 vCPUs (AMD EPYC).", "BoltzTraP2, band interpolation and search for valleys (10 atoms, 10 bands, 389 irreducible k-points): 4 s on 4 vCPUs (AMD EPYC).", "Together these used 5.3 vCPU-hours."]}}